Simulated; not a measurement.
{"formula": "NdZn3", "space_group": "Pnma", "property": "orbital make-up of the electronic states", "method": {"name": "r²SCAN, with Löwdin's projections of the states", "program": "our DFT code", "known_error": "In our tests on 61 crystals, our DFT code and VASP agreed within 0.05 eV on a centre and 1 point on a share nine times in ten, but another choice of orbitals often changes a share by 10 to 60% of itself, and typically moves a centre by 0.1 eV, or by 0.3 for an early metal's d and 0.7 for a metal's p."}, "notes": ["Our DFT code projects the states on free atoms' orbitals, made orthogonal by Löwdin's method, and our own script averages over energy, so counts and shares are approximate.", "A shell's centre is the mean energy of the middle 80% of its filled states, over all its element's atoms, and its marks are the means around their 10% and 90% points. Its count includes its share of the bonds, so a formally empty shell has one too.", "In our tests against measurement (in arXiv:1505.05245 and arXiv:2007.11150), r²SCAN put the d states of Zn and Cd 1.6 to 3.2 eV too high.", "Energies are from the Fermi level, and states are counted down to −17 eV. A shell may have gaps between its marks, so its centre is a mean and needn't be a level. Weight in a distant band can pull a mark far out, and the centre too.", "Densities of states are of both spins, and are converged to about 5%, except beside narrow peaks and in dips. Those at the Fermi level are averaged over about 0.1 eV, so beside a steep edge they take in its tail.", "The d shell of Nd is wide enough to take in part of the neighbours' states, so its weight in the filled states and at the Fermi level can be too high.", "The remaining notes are on the crystal's structure and ground state.", "Nd is calculated as trivalent, with its 4f electrons held in the core, so their moment and levels are left out. Its PAW file is pslibrary's, regenerated with an added f projector that was set by agreement with VASP."], "caution": "Some of these results are doubtful; see the notes after them.", "values": {"filled_shells": {"Nd 5d": {"electrons_per_atom": 3.0, "centre_eV": -1.87, "lower_mark_eV": -5.7, "upper_mark_eV": -0.2}, "Zn 3d": {"electrons_per_atom": 10.0, "centre_eV": -7.24, "lower_mark_eV": -7.7, "upper_mark_eV": -6.8}}, "states_at_the_fermi_level_per_eV_per_atom": 0.56, "mean_states_per_eV_per_atom_in_ranges_from_the_fermi_level": {"−1.5 to 0 eV": 0.55, "−0.3 to 0 eV": 0.71, "0 to 0.3 eV": 0.39, "0 to 1.5 eV": 0.36}, "shares_at_the_fermi_level_percent": {"Nd 5d": 54, "Zn 3d": 1, "the rest": 45}, "states_at_the_fermi_level_per_eV_per_atom_of_its_element": {"Nd 5d": 1.21, "Zn 3d": 0.01}}, "structure": {"cell": {"a": 6.705, "b": 4.494, "c": 10.226}, "sites": [["Nd", "4c", 0.2203, 0.25, 0.1531], ["Zn", "4c", 0.0907, 0.25, 0.8521], ["Zn", "4c", 0.2698, 0.25, 0.4515], ["Zn", "4c", 0.4648, 0.25, 0.8898]], "relaxed_in": "r²SCAN", "starting_structure": "a calculated one from the Materials Project"}, "ground_state": {"method": "r²SCAN", "program": "our DFT code", "energy_above_hull_meV_per_atom": 9, "magnetic_order_without_4f_moments": "none"}, "notes_on_the_results": {"notes": ["Within 1.5 eV of the Fermi level the density of states, per eV and atom and averaged over about 0.1 eV, is highest (0.76) at −0.30 eV. It stays above half of that from −1.23 to +0.18 eV. Within 1.5 eV of the Fermi level it is lowest (0.22) at the lower end of that range.", "The rest of the states lies in shells that aren't named, such as most elements' outer s, or in no orbital, as between the atoms. At the Fermi level it is so large that the named shells are a poor description. Most metals' empty p shells aren't projected on, so their neighbours' counts and shares take in part of that weight."]}, "run_times": {"this_property": ["Our DFT code, r²SCAN single point with density of states (16 atoms, 192 k-points, 1,050-point k-mesh for the density of states): 57 s on 16 vCPUs (AMD EPYC)."]}}